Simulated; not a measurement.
{"formula": "Ga2AlCrO6", "space_group": "R3", "property": "piezoelectric response", "method": {"name": "r²SCAN+U (U = 1 eV on Cr), from the Berry phases and stresses of strained cells, the Born charges and the vibrations at Γ, at 0 K, with those charges from Berry phases, and with the electronic permittivity in HSE06, in its magnetic order and averaged over that order's domains", "program": "dft", "known_error": "In our tests of r²SCAN on three crystals like wurtzite, d₃₃ was 2 to 20% from the measured one, and a soft crystal's coefficients, or those whose electrons' and atoms' parts largely cancel, can be much further off; none of those tests was on a magnet."}, "notes": ["Perturbation theory here doesn't take r²SCAN with spin, so the electronic permittivity, on which k² and g rest in part, is HSE06's. In our tests HSE06's electronic permittivity was 5% below the measured one in MnO, and 7 to 25% below PBEsol+U's in four oxides.", "The coefficients are the independent ones of one structural domain, in Voigt's notation, with x along a and y in the plane of a and b. e is for a held strain, and d for a free crystal. Both change sign in the inverted crystal.", "The remaining notes are on the crystal's structure and ground state.", "In our tests on oxides, the gap in r²SCAN with a U missed measured ones by 0.5 eV on average, and was about as often too wide as too narrow.", "r²SCAN+U can choose the wrong magnetic order, or give one to a crystal that really has none."], "values": {"largest_longitudinal_e_C_per_m2": 0.62, "largest_longitudinal_d_pC_per_N": 2.6, "largest_shear_d_pC_per_N": 5.0, "size_of_hydrostatic_d_pC_per_N": 0.6, "largest_longitudinal_g_mV_m_per_N": 25.4, "largest_thickness_coupling_k2_percent": 0.9, "largest_shear_thickness_coupling_k2_percent": 2.5, "largest_clamped_film_e31f_C_per_m2": 0.65, "largest_harvesting_figure_GPa": 4.0, "e_C_per_m2": {"e11": -0.01, "e14": -0.04, "e15": -0.47, "e22": -0.23, "e31": -0.4, "e33": 0.26}, "d_pC_per_N": {"d11": -0.3, "d14": -0.7, "d15": -4.3, "d22": -1.1, "d31": -1.0, "d33": 1.4}, "elastic_constants_GPa": {"C11": 427, "C12": 174, "C13": 143, "C33": 389, "C44": 116, "C14": 11.2, "C15": -19.7}}, "structure": {"cell": {"a": 4.935, "c": 13.35}, "sites": [["Ga", "3a", 0, 0, 0], ["Ga", "3a", 0, 0, 0.4992], ["Al", "3a", 0, 0, 0.2069], ["Cr", "3a", 0, 0, 0.7055], ["O", "9b", 0.0292, 0.3488, 0.2741], ["O", "9b", 0.0373, 0.6712, 0.7772]], "relaxed_in": "r²SCAN+U (U = 1 eV on Cr)", "starting_structure": "a calculated one from the Alexandria database"}, "ground_state": {"method": "r²SCAN+U", "program": "dft", "energy_above_hull_meV_per_atom": 20, "magnetic_order": "antiferromagnetic"}, "notes_on_the_results": {"notes": ["The longitudinal e is largest in size along (x, y, z) = (0.00, 0.88, 0.47), at −0.62 C/m². Of that, −0.02 comes from the electrons with the atoms held, and −0.60 from the atoms' shifts, to which the vibration at 288 cm⁻¹ (45% Ga, 29% O and 20% Cr, by kinetic energy) gives −0.49.", "A plate's most nearly longitudinal thickness vibration has a coupling k² of up to 0.9%, with the plate's normal along (x, y, z) = (−0.07, 0.87, 0.48). Along it, the static permittivity with the cell held is 11.7, and the stiffness against stretching is 387 GPa. A shear thickness vibration's k² is up to 2.5%, with the normal along a. Its motion is along (x, y, z) = (0.05, −0.54, 0.84), with an e of 0.51 C/m² in size and a stiffness at zero field of 108 GPa. The static permittivity along that normal is 10.8.", "In a film that its substrate holds in the plane, the transverse coefficient e₃₁,f, which is the charge on its faces for a stretch in the plane, is up to 0.65 C/m² in size, with the film's normal along (x, y, z) = (0.86, 0.00, 0.51). With that normal, e₃₁,f is +0.65 C/m² for a stretch along (x, y, z) = (−0.49, −0.22, 0.84), against +0.01 for one across that. Of the +0.65, +0.02 comes from the electrons with the atoms held, and +0.63 from the atoms' shifts, to which the vibration at 288 cm⁻¹ (45% Ga, 29% O and 20% Cr, by kinetic energy) gives +0.42. The harvesting figure e₃₁,f²/ε is up to 4.0 GPa, with the normal along (x, y, z) = (−0.39, 0.78, 0.49), where the film's relative permittivity is 11.8.", "In size, the largest longitudinal d is 2.6 pC/N, along (x, y, z) = (−0.09, 0.89, 0.44). The largest voltage coefficient g of a plate with electrodes on its faces, which is d over the free crystal's permittivity, both along its normal, is 25.4 mV m/N, along (x, y, z) = (−0.09, 0.91, 0.41). The largest shear coefficient of any cut is 5.0 pC/N in size, with the field along (x, y, z) = (0.41, 0.91, 0.00), and the shear in a plane that contains the field. The hydrostatic coefficient, which is the polarisation that an equal pressure on all sides gives, is 0.6 pC/N in size. For a field along the polar axis, in whichever sense gives the larger result, the least of the three principal strain coefficients is −1.0 pC/N.", "For comparison, the crystal was relaxed again and calculated wholly in PBEsol, with a U of 2.8 eV on Cr. Its volume there is 0.3% larger. Its gap on the k-mesh is then 3.20 eV. That gives a largest longitudinal e of 0.59 C/m² and d of 2.8 pC/N. That relaxation, and any run in PBEsol with phonons or Berry phases, count in this record's times, but not in its values."]}, "run_times": {"this_property": ["r²SCAN+U finite-difference Γ-point phonons with their ground state (20 atoms, 60 k-points, spin-polarised): 6.3 min on 16 vCPUs (AMD EPYC).", "r²SCAN+U single point with Berry-phase polarisation, 74 runs (20 atoms, 75 k-points, spin-polarised): 8 to 25 s each on 16 vCPUs, summing to 19 min.", "HSE06 single point (20 atoms, 18 k-points, spin-polarised): 26 s on 16 vCPUs (AMD EPYC).", "HSE06 DFPT permittivity and Born charges with their ground state (20 atoms, 18 k-points, further k-points of its own for the field's response, spin-polarised): 5.8 min on 16 vCPUs (AMD EPYC).", "PBEsol+U single point (20 atoms, 60 k-points, spin-polarised): 28 s on 4 vCPUs (AMD EPYC).", "PBEsol+U single point (20 atoms, 224 k-points, spin-polarised): 31 s on 16 vCPUs (Intel Xeon).", "PBEsol+U relaxation (20 atoms, 60 k-points, spin-polarised, 5 steps): 18 s on 16 vCPUs (AMD EPYC).", "PBEsol+U single point with band energies, 3 runs (20 atoms, 224 k-points, spin-polarised): from 22 s (bands at 15 k-points) to 58 s (bands at 192 k-points) on 16 vCPUs (AMD EPYC), summing to 1.7 min.", "PBEsol+U DFPT Γ-point phonons, permittivity and Born charges with their ground state (20 atoms, 60 k-points, further k-points of its own for the field's response, spin-polarised): 87 s on 16 vCPUs (AMD EPYC).", "PBEsol+U single point with Berry-phase polarisation, 13 runs (20 atoms, 75 k-points, spin-polarised): 7 to 14 s each on 16 vCPUs (AMD EPYC), summing to 2.1 min.", "Together these used 10 vCPU-hours."]}}